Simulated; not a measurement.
{"formula": "SrZrWO6", "space_group": "P-31c", "property": "refractive index and optical absorption", "method": {"name": "r²SCAN by independent particles, moved to HSE06's gap, without excitons, local fields, phonons or spin–orbit coupling", "program": "dft", "known_error": "In our tests on 54 crystals with direct gaps over 1.2 eV, it missed the refractive index measured below the gap by 3% on average, while Abbe numbers were about a quarter too high, and absorption near the edge was often only half the measured."}, "notes": ["If p, d or f levels of W form a band edge, spin–orbit coupling mixes them, which can brighten a weak or forbidden transition, though not one that parity forbids.", "The onsets share the error of HSE06's gap. In our tests on 35 oxides of early transition metals to which it gave over 4 eV, HSE06's gap was always wider than the measured one, mostly an edge of absorption, by 1.0 eV on average.", "The remaining notes are on the crystal's structure and ground state.", "In a wide-gap oxide of Ti, V, Nb, Ta, Mo or W, the gap in r²SCAN is typically 0 to 15% below the measured edge of absorption, by our tests."], "caution": "Some of these results are doubtful; see the notes after them.", "values": {"refractive_index_at_long_wavelengths": 1.99, "electronic_permittivity": 3.97, "refractive_index_at_589_nm": 2.04, "refractive_index_at_589_nm_by_polarisation": {"across c": 2.08, "along c": 1.96}, "birefringence_at_long_wavelengths": 0.113, "birefringence_at_589_nm": 0.124, "abbe_number": 29, "onset_of_direct_absorption_at_1_per_μm_eV": 5.2, "onset_above_band_gap_eV": 0.13, "onset_of_direct_absorption_at_10_per_μm_eV": 5.31, "direct_absorption_at_589_nm_per_μm": 0, "efficiency_of_an_ideal_solar_cell_0.5_μm_thick_by_direct_absorption_percent": 0.0}, "structure": {"cell": {"a": 5.379, "c": 10.501}, "sites": [["Sr", "2b", 0, 0, 0], ["Zr", "2c", "1/3", "2/3", 0.25], ["W", "2d", "2/3", "1/3", 0.25], ["O", "12i", 0.0231, 0.3895, 0.6465]], "relaxed_in": "r²SCAN", "starting_structure": "a calculated one from the Alexandria database"}, "ground_state": {"method": "r²SCAN", "program": "dft", "energy_above_hull_meV_per_atom": 105, "magnetic_order": "none"}, "notes_on_the_results": {"notes": ["Every transition is moved up by 1.09 eV, which makes the least direct gap 5.14 eV, as in HSE06. The band gap in HSE06 is 5.07 eV, and without phonons nothing is absorbed between the two.", "The transition across r²SCAN's least direct gap, at Γ, is weak: its Kane energy 2|p|²/m is 0.07 eV, as a mean over polarisations (0.00 across c and 0.22 along c). The first transition at that point whose mean Kane energy is 1 eV or more lies 0.06 eV higher.", "The polarisations' onsets lie close together: their spread, from where one reaches 1 per μm to where all do, is 0.07 eV.", "Up to 12 eV, the mean ε₂, smoothed by 0.1 eV, has peaks of 7.2 at 5.8 eV, 4.1 at 7.8 eV, 4.7 at 9.8 eV and 4.6 at 10.9 eV.", "Spin–orbit coupling, which is left out, narrows the least direct gap by 0.09 eV, and may move the onsets by as much."]}, "run_times": {"this_property": ["HSE06 single point with band energies (18 atoms, 32 k-points, bands at 1 k-point): 27 s on 16 vCPUs (AMD EPYC).", "r²SCAN single point with independent-particle optics, 2 runs (18 atoms, 75 k-points): 15 s (1 k-point for the optics, 62 empty bands) and 4.4 min (86 empty bands, k·p interpolation between the k-points) on 4 vCPUs (AMD EPYC).", "Together these used 26 vCPU-minutes."]}}